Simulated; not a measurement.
{"step": "CH3N(CH2)CH2O* + O* → CH3N(CH2)CHO* + OH*", "face": "Cu(111)", "about": "Part of a network of reactions for the thermal atomic layer deposition of Cu on itself. The slab was cut from the crystal at rev-vdW-DF2's lattice (a = 3.608 Å), and is 6.2 Å thick, with its lowest 50% of atoms held. In rev-vdW-DF2's tests of this slab with Cl, CO and an adatom, a finer k-mesh than the energies' moved an energy of adsorption by up to 0.02 eV (1.4%), a wider cell (where the site was the same) by 0.03 eV (2.2%), and more held layers by 0.04 eV (3.0%), where the percentages are of those energies' mean size.", "method": "Plane-wave PAW DFT in our DFT code. rev-vdW-DF2 made the structures and vibrations, from starts that learned potentials proposed, and r²SCAN+rVV10, optB88-vdW and RPBE are single points on those structures. optB88-vdW is close kin to rev-vdW-DF2, so their agreement shows little, and RPBE has no dispersion, so it binds large fragments too weakly. A star marks what is adsorbed. Each fragment is alone in its cell on a clean face, where a film that grows is crowded and rough. Energies are electronic, with no zero-point energy unless they say so. The slab is Cu64, with its lowest 32 atoms held, in a cell of 0.90 nm² by 22.5 Å, with a dipole correction. Its k-mesh is 2×2 shifted for structures and 4×4 shifted for energies, which are extrapolated from a Gaussian smearing of 0.2 eV. Each energy had a search for lower electronic states. rev-vdW-DF2's also tested for a magnet, and the other methods have spin only where it found one. Wavenumbers are with the slab held still, so by the reduced mass the stretch of a bond to one of its atoms is too low, by up to about half where that atom is much the lighter. Reactants and products are each at their lowest found, and apart, from runs that aren't among those timed here. Atoms count as bonded within 1.22 times the sum of their covalent radii plus 0.1 Å, and hollows of different stacking aren't told apart.", "search": "The learned potential PET-MAD began 18 scans and 40 guesses with the bonds half made, and refined the lowest, which it also tried at 24 other places. Another learned potential climbed from 32 copies of the lowest tops. DFT tried 4 of the lowest paths, and a lower one may exist. Moves between sites and conformers are taken to be faster than the step. One calculator jumped between all these structures, which is the likely cause of any warning on its trajectory's energy.", "known_errors": ["Against 15 barriers of small molecules on Ru, Rh, Ir and NiAl, derived from measurements (three are those of functionals that match molecular beams, one of them RPBE), the mean absolute error was 0.41 eV (46% of the mean size) in rev-vdW-DF2, 0.50 (55%) in r²SCAN+rVV10, 0.35 (39%) in optB88-vdW and 0.16 (18%) in RPBE. On average rev-vdW-DF2 put the 7 from the gas 0.56 eV (77%) too low, the 5 splittings on the surface 0.29 eV (31%) too low and the 3 recombinations 0.28 eV (22%) too high. In rev-vdW-DF2, 29 differences between them of over 0.2 eV (0.87 on average) were 58% off, and 86% had the right sign. So rev-vdW-DF2 missed our pass mark (0.2 eV and 25%, with differences under 50% off and 85% right in sign). RPBE met it. Trends between faces are barely tested. No measured case had a halogen, a precursor or a large ligand, or was on Mo or a silicide.", "A random 162 steps were searched again on PET-MAD alone, about three times as hard and from another seed. In rev-vdW-DF2 its top was over 0.1 eV lower (about 14% of a typical barrier) in 24, and that much higher in 11. Only 10 of the lower ones were converged saddles that lead to the products, and those were at most 0.5 eV lower.", "As a test of the program alone, VASP made r²SCAN+rVV10 single points on the same structures for 1099 steps of smaller fragments without spin. Its barriers differed from our DFT code's by a mean 0.004 eV (0.6% of their mean size), and by at most 0.03."], "outcome": "The top is a saddle that was converged on DFT's forces, with a negative curvature along its mode. DFT relaxations from its two sides gave the structures before and after it. Those could stop at 0.05 eV/Å, so either may be a shelf and no true minimum.", "top_above_the_reactants_eV": {"rev-vdW-DF2": 0.48, "r²SCAN+rVV10": 0.68, "optB88-vdW": 0.51, "RPBE": 0.38, "range": "0.30 eV, 59% of their mean size (0.20 eV without RPBE)"}, "reaction_energy_eV": {"rev-vdW-DF2": -0.74, "r²SCAN+rVV10": -0.7, "optB88-vdW": -0.73, "RPBE": -0.93, "range": "0.23 eV, 30% of their mean size (0.04 eV without RPBE)", "signs": "agree"}, "rates": {"about": "By transition-state theory, at kT/h over the highest in free energy of the top and the two sides, with no tunnelling, diffusion or count of equivalent paths. Where two fragments meet, a constant is per site, and is to be multiplied by both coverages. The adsorbate's atoms vibrate harmonically on a rigid slab, with imaginary modes and those under 50 cm⁻¹ raised to that, which understates the entropy of what is loosely bound.", "°C": [200, 300, 400], "forward": {"rev-vdW-DF2_zero_point_change_to_the_top_eV": -0.14, "rev-vdW-DF2_prefactor_over_the_top_at_300_°C_per_s": "1.1e+13", "log10_rate_constant_per_s": {"rev-vdW-DF2": [9.3, 10.0, 10.5], "r²SCAN+rVV10": [7.2, 8.3, 9.0], "optB88-vdW": [9.0, 9.8, 10.3], "RPBE": [10.4, 10.9, 11.3], "range": [3.2, 2.6, 2.3], "range_without_RPBE": [2.1, 1.7, 1.5]}}, "backward": {"rev-vdW-DF2_zero_point_change_to_the_top_eV": -0.12, "rev-vdW-DF2_prefactor_over_the_top_at_300_°C_per_s": "8.8e+11", "log10_rate_constant_per_s": {"rev-vdW-DF2": [0.2, 2.2, 3.7], "r²SCAN+rVV10": [-1.4, 0.9, 2.5], "optB88-vdW": [0.0, 2.1, 3.5], "RPBE": [-0.8, 1.4, 3.0], "range": [1.6, 1.3, 1.2], "range_without_RPBE": [1.6, 1.3, 1.2]}}}, "in_rev-vdW-DF2": {"apart": {"CH3N(CH2)CH2O*": "C to 1 Cu; O to 3 Cu", "O*": "O to 3 Cu", "CH3N(CH2)CHO*": "C to 1 Cu; O to 1 Cu", "OH*": "O to 3 Cu"}, "along_the_path": {"before": {"eV_against_the_top_on_the_structures_mesh": -0.25, "parting_C9–H10_Å": 1.11, "forming_H10–O13_Å": 2.01, "bonded": "O to 1 Cu; O to 3 Cu"}, "top": {"eV_against_the_top_on_the_structures_mesh": 0.0, "parting_C9–H10_Å": 1.27, "forming_H10–O13_Å": 1.35, "bonded": "C to 1 Cu; O to 1 Cu; O to 3 Cu"}, "after": {"eV_against_the_top_on_the_structures_mesh": -1.16, "parting_C9–H10_Å": 2.73, "forming_H10–O13_Å": 0.97, "bonded": "C to 1 Cu; O to 1 Cu; O to 3 Cu"}}, "at_the_top": {"bonds_to_the_slab_Å": {"C1–Cu(s)": [2.21], "O12–Cu(s)": [1.99], "O13–Cu(s)": [1.94, 1.96, 1.97]}, "own_bonds_Å": {"C1–N4": 1.35, "N4–C5": 1.45, "N4–C9": 1.44, "C9–H10": 1.27, "C9–O12": 1.32}, "bader_charge_e": -1.03, "bader_charges_e": {"C1": 0.34, "N4": -1.07, "C5": 0.33, "C9": 0.87, "O12": -1.09, "O13": -0.99}, "work_function_eV": {"clean": 5.02, "with_it": 4.02}, "d_band_centre_of_the_bonded_atoms_when_clean_eV": -2.44, "largest_move_of_a_slab_atom_Å": 0.17, "wavenumbers_cm-1": "1022i 68 78 114 127 155 213 270 307 321 362 371 417 449 586 671 739 835 883 1000 1013 1079 1091 1207 1239 1261 1279 1328 1358 1387 1423 1427 1467 2838 2866 2998 3006 3050 3124", "structure_Å": "C1 0.00 0.00 2.36; H2 -0.57 -0.93 2.30; H3 -0.53 0.92 2.59; N4 1.19 -0.14 2.98; C5 1.91 1.03 3.46; H6 1.25 1.64 4.09; H7 2.27 1.63 2.61; H8 2.78 0.70 4.05; C9 1.95 -1.35 2.82; H10 2.99 -0.96 2.20; H11 2.39 -1.64 3.80; O12 1.37 -2.32 2.13; O13 3.88 -0.71 1.21; Cu(s) 0.07 0.09 0.15; Cu(s) 1.31 -2.21 0.15; Cu(s) 5.25 0.11 0.07; Cu(s) 3.93 -2.24 0.02; Cu(s) 2.60 0.12 -0.01"}}, "run_times": ["a search for a fragment's poses with the learned potential PET-MAD (76 atoms): 698 s on 16 vCPUs (AMD EPYC).", "a search for a step's saddles with the learned potential PET-MAD (77 atoms): 699 s on 16 vCPUs (AMD EPYC).", "rev-vdW-DF2 search for a saddle and its ends in our DFT code, with the learned potential PET-MAD choosing the steps, 2 runs (77 atoms): 469 to 1,729 s each on 16 vCPUs (Intel Xeon).", "rev-vdW-DF2 relaxation of a slab in our DFT code (64 atoms): 33 s on 16 vCPUs (AMD EPYC).", "rev-vdW-DF2 single point on a slab in our DFT code, with a search for lower electronic states, 3 runs (64 to 77 atoms): 61 to 903 s each on 16 vCPUs (AMD EPYC, Intel Xeon).", "r²SCAN+rVV10 single point on a slab in our DFT code, with a search for lower electronic states, 2 runs (64 to 77 atoms): 156 to 365 s each on 16 vCPUs (AMD EPYC, Intel Xeon).", "optB88-vdW single point on a slab in our DFT code, with a search for lower electronic states, 2 runs (64 to 77 atoms): 51 to 97 s each on 16 vCPUs (AMD EPYC, Intel Xeon).", "RPBE single point on a slab in our DFT code, with a search for lower electronic states, 2 runs (64 to 77 atoms): 42 to 63 s each on 16 vCPUs (AMD EPYC, Intel Xeon).", "searches for saddles and their ends with a learned potential, and not DFT (77 atoms): 10 s on one shared H100.", "rev-vdW-DF2 force constants of an adsorbate by finite differences in our DFT code, 3 runs (77 atoms): 406 to 931 s each on 16 vCPUs (AMD EPYC, Intel Xeon)."]}